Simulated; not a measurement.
{"formula": "Cs2AgHCl6", "space_group": "P4_2/mnm", "property": "spin–orbit splittings at the band edges", "method": {"name": "r²SCAN with spin–orbit coupling", "program": "dft", "known_error": "In our tests on 11 semiconductors with no atom heavier than tellurium, r²SCAN's split-off energies were typically 5% under the measured ones (in Carrier and Wei, arXiv:cond-mat/0403409), while its gaps are usually too narrow, and its spin splittings have had only one test against measurement (Sakano et al., arXiv:1205.3005)."}, "notes": ["The bands, and so the gap, were made self-consistent with spin–orbit coupling, with no atom moved.", "The crystal has an inversion, which with time reversal keeps every level twofold, so no band's spins are split.", "The remaining notes are on the crystal's structure and ground state.", "The gap of a halide in r²SCAN+rVV10 is typically 25 to 35% too narrow, by our tests."], "structure": {"cell": {"a": 7.221, "c": 10.633}, "sites": [["Cs", "4d", 0, 0.5, 0.25], ["Ag", "2a", 0, 0, 0], ["H", "2b", 0, 0, 0.5], ["Cl", "4e", 0, 0, 0.2174], ["Cl", "4f", 0.2243, 0.2243, 0], ["Cl", "4g", 0.3449, 0.6551, 0]], "relaxed_in": "r²SCAN+rVV10", "starting_structure": "a calculated one from the Alexandria database"}, "values": {"r²SCAN_gap_without_the_coupling_eV": 1.14, "r²SCAN_gap_with_the_coupling_eV": 1.13, "valence_top_at": "Γ", "conduction_bottom_at": "Γ", "valence_spin_splitting_meV": 0, "valence_spin_splitting_coefficient_α_eV_Å": 0, "conduction_spin_splitting_meV": 0, "conduction_spin_splitting_coefficient_α_eV_Å": 0}, "ground_state": {"method": "r²SCAN+rVV10", "program": "dft", "energy_above_hull_meV_per_atom": 32, "magnetic_order": "none"}, "notes_on_the_results": {"notes": ["Without the coupling, neither edge is a threefold level that lies clear of the other bands, so no split-off energy is given.", "The remaining notes are on the crystal's structure and ground state.", "The crystal's relaxation began in space group P2_1/c with 20 atoms in the primitive cell, and ended within 0.03 Å of the higher symmetry of space group P4_2/mnm."]}, "run_times": {"this_property": ["r²SCAN single point (20 atoms, 24 k-points): 12 s on 4 vCPUs (Intel Xeon).", "r²SCAN single point (20 atoms, 72 k-points): 9 s on 16 vCPUs (AMD EPYC).", "r²SCAN single point with band energies, 2 runs (20 atoms, 24 k-points): 12 s (bands at 21 k-points) and 18 s (bands at 53 k-points) on 16 vCPUs (Intel Xeon).", "r²SCAN+SOC single point with band energies (20 atoms, 24 k-points, with a search for the band edges over many further k-points): 49 s on 16 vCPUs (Intel Xeon).", "Together these used 24 vCPU-minutes."]}}